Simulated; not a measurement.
{"title": "H• breaking the Si–Ge dimer bond of (*Ge)(*GeCl)(*Si)SiCl, from the Si side, on Si₀.₅Ge₀.₅(100)-(2×1), with one Cl on each dimer atom", "sort": "a radical's attack on a dimer bond", "process": "chemical etching, by neutral molecules or atoms in a vacuum, with no ions, light or solvent", "equation": "(*Ge)(*GeCl)(*Si)SiCl + H(g) → (*Ge)(*Si)SiHCl + *GeCl•", "notation": "A star marks an atom that is bound to the rest of the solid, a dot a dangling bond, and (g) one molecule or atom in the gas.", "surface": "Si₀.₅Ge₀.₅(100)-(2×1), with one Cl on each dimer atom.", "molecules": ["H, hydrogen atom"], "series": [{"series": "A radical breaks one of a surface atom's bonds (the surface: Si₀.₅Ge₀.₅(100)-(2×1), with one Cl on each dimer atom; the site: 1; the bond: to *GeCl (a dimer bond); the atom's end groups: Cl; the atom's bonds to the solid: 3; the atom that the radical attacks: the reacting one)", "what_changes": "the etchant", "here": "H"}, {"series": "A radical breaks one of a surface atom's bonds (the etchant: H; the surface: Si₀.₅Ge₀.₅(100)-(2×1), with one Cl on each dimer atom; the site: 1; the atom's end groups: Cl; the atom's bonds to the solid: 3; the atom that the radical attacks: the reacting one; the kind of bond: one to the solid)", "what_changes": "the bond", "here": "to *GeCl (a dimer bond)"}, {"series": "A radical breaks one of a surface atom's bonds (the etchant: H; the atom's end groups: Cl; the atom's bonds to the solid: 3; the atom that the radical attacks: the reacting one; the kind of bond: one to the solid)", "what_changes": "the surface and its site, and where an atom has unlike bonds the one that breaks", "here": "Si₀.₅Ge₀.₅(100)-(2×1), with one Cl on each dimer atom; site 1; (*Ge)(*GeCl)(*Si)SiCl; bond to *GeCl (a dimer bond)"}, {"series": "A radical breaks one of a surface atom's bonds (the etchant: H; the surface: Si₀.₅Ge₀.₅(100)-(2×1), with one Cl on each dimer atom; the site: 1; the atom's end groups at first: Cl; the atom that the radical attacks: the reacting one; the kind of bond: one to the solid; the earlier steps' gas: Cl₂)", "what_changes": "the number of earlier steps on that atom, and where an atom has unlike bonds the one that breaks", "here": "0, (*Ge)(*GeCl)(*Si)SiCl, bond to *GeCl (a dimer bond)"}, {"series": "A radical breaks one of a surface atom's bonds (the etchant: H; the surface: Si₀.₅Ge₀.₅(100)-(2×1), with one X on each dimer atom; the site: atom 49, (*Ge)(*GeX)(*Si)SiX; the bond: to *GeX (a dimer bond); the atom's end groups: X; the atom's bonds to the solid: 3; the atom that the radical attacks: the reacting one)", "what_changes": "the halogen X", "here": "Cl"}], "method": {"slab": "The slab was cut from the bulk crystal, with 7 atomic layers and an H-capped back. The lowest 2 layers and their H are held. For this record DFT relaxed all but the 32 held atoms of the slab's 80 (Ge₂₈Si₂₈H₁₆Cl₈), in a periodic cell of 11.07 by 11.07 Å at 90° (1.22 nm²) that is 25 Å high.", "dft": "Plane-wave PAW DFT, with a cutoff of 510 eV (around which the plane waves fade out), a 2×2 mesh of k-points shifted from Γ by 0.5 and 0.5 of a step, Gaussian smearing of 0.01 eV and a dipole correction. Each gas is one molecule in a box, at the same cutoff. Structures were converged on r²SCAN+rVV10's own forces, to 0.03 eV/Å unless a doubt says otherwise, by our optimiser, in which a learned potential only chooses the next point. Each energy is then a single point with a search for lower electronic states, magnetic ones included. The values in HSE06-D3(BJ), rev-vdW-DF2 and RPBE are such single points on r²SCAN+rVV10's structures, and not those methods' own minima or saddles. RPBE has no dispersion term, so can put a state that dispersion binds, as it does a large adsorbed molecule, far too high.", "search": "Paths were searched with the potential PET-MAD (PET-MAD-S 1.6, learned from r²SCAN without spin), with D3(BJ) added. From 1 choice of reacting atoms it relaxed 80 poses with the bonds half made, tried to climb from 2 of them to saddles, and drove the bonds from 26 other starts, and found 2 paths, repeats included. 2 of the lowest paths were then tried in DFT. The record gives one that runs downhill from the gas if there is one, and otherwise the lowest, preferring those without side reactions. A lower path, or another reaction altogether, may exist. Any barrier between the gas and the path's start wasn't searched for in DFT. Beside those counts, a second search from 23 new starts, with another learned potential, offered DFT one further path. The path that is given came from it. Paths that begin after some other reaction were refused. The lowest product was also sought by a second search, from new starts.", "clusters": "A value “on a cluster” is the slab's in HSE06-D3(BJ), plus the named method's less HSE06-D3(BJ)'s on H13Cl2Ge5Si4, which is cut from each structure around the reacting atoms, with H on its 12 cut bonds. A gas is its own cluster. Those runs are the DFT code's, all-electron and scalar-relativistic, with the functionals in x2c-TZVPPall with added diffuse functions, and with no counterpoise correction. Whatever the cluster leaves out, such as most of a molecule's binding by dispersion, stays the hybrid's. As a test of the cut, the change from r²SCAN+rVV10 to HSE06-D3(BJ) in the reaction energy differs by 0.00 eV between cluster and slab, or 0% of that value. The lowest product has a cluster of its own, around its reacting atoms and any other changed bonds, which is cut from the surface before the step too. No test of that cut is given.", "zero_point_terms": "They are harmonic, from the vibrations of 9 atoms at and around the reacting bonds, with all the others held.", "warnings": "The optimiser's points go through the program's interface for dynamics, which can warn of a trajectory's energy whenever the search jumps to an unrelated structure. A real change of electronic state at a given structure shows against its single point, and is then listed as a doubt."}, "known_errors": ["For five abstractions of H from silanes and germane by H or Br atoms in the gas, whose measured activation energies are 0.03 to 0.22 eV, r²SCAN+rVV10 and HSE06-D3(BJ) gave no barrier, and CCSD(T) on r²SCAN+rVV10's paths was 67% too low, so all missed our mark. The highest step of one atom's removal didn't predict the measured activation energies of eight whole etches of Si and SiO₂, and missed our mark. Three of those, all by halogens or their atoms, had a stage for which no path to a stable product was found, and the other five were off by 0.8 eV on average (about 80%).", "In a random 44 steps with a whole barrier, a harder search from another seed moved that by a mean 0.04 eV (3%), and lowered no highest saddle by over 0.05 eV, but in two it found only a barrier 0.3 or 0.5 eV (5 or 48%) higher. Of eight with a partial or stray path, it lowered one by 1.05 eV (75% of those barriers' mean). Of 11 with no barrier, it gave a saddle in one. ", "Energies are electronic ones, extrapolated to no smearing, with no zero-point, thermal or entropy terms and no spin–orbit coupling. They hold for this slab and coverage, and the slab's size wasn't varied for this case."], "doubts": ["Semilocal DFT spreads an unpaired electron too widely, which usually lowers a radical's barriers, and can remove them.", "The alloy is one random arrangement, with each layer half Ge and every dimer Si–Ge, whereas Ge gathers at a real face."], "reacting_bonds": {"mechanism_searched": "The radical binds to the reacting Si atom, and the bond parts. An attack on the bond's other atom is another step.", "site_and_mechanism": "directly", "bonds_to_form": ["Si49–H81"], "bonds_to_break": ["Si49–Ge52"]}, "outcome": "No barrier was found along this path. DFT followed it downhill to the reacted state. It starts 0.07 eV below the reactants apart, with the gas's nearest atom 3.2 Å from one of the surface's.", "values": [{"quantity": "barrier from the path's start to its end", "definition": "No saddle was found, in r²SCAN+rVV10. The other methods didn't test that.", "eV": {"r²SCAN+rVV10": 0.0}}, {"quantity": "reaction energy", "definition": "The energy of the path's end less that of the reactants apart. It's negative where the step releases energy. The product is the minimum in which this path ends, and may not be the lowest.", "eV": {"r²SCAN+rVV10": -1.37, "HSE06-D3(BJ)": -1.3, "rev-vdW-DF2": -1.47, "RPBE": -1.02, "ωB97M-V on a cluster": -1.39}, "agreement": "The slab's 3 methods with dispersion agree on the sign, and span 0.17 eV, or 12% of r²SCAN+rVV10's value. RPBE, without dispersion, has the same sign as r²SCAN+rVV10.", "zero_point_term_to_add_eV": {"r²SCAN+rVV10": 0.2}}, {"quantity": "reaction energy to the lowest product found", "definition": "The same equation's energy, to the lowest product of a separate search over sites and conformers, which a learned potential proposed and DFT relaxed. No path to that product was calculated. This case's series take this value. Its route or site: directly. In it Si49 is bonded to H81, Cl73, Si42 and Ge41; Ge52 is bonded to Cl76, Ge44 and Ge45; H81 is bonded to Si49.", "eV": {"r²SCAN+rVV10": -1.52, "HSE06-D3(BJ)": -1.44, "rev-vdW-DF2": -1.63, "RPBE": -1.27, "ωB97M-V on a cluster": -1.57}, "agreement": "The slab's 3 methods with dispersion agree on the sign, and span 0.19 eV, or 12% of r²SCAN+rVV10's value. RPBE, without dispersion, has the same sign as r²SCAN+rVV10."}], "states": {"about": "All of these are r²SCAN+rVV10's, unless a key names another method. An atom's number is its place in the cell, and a bonded neighbour is any atom within about 1.3 times the sum of the covalent radii, which at a saddle can be a mere contact. Energies count from the surface before the step, with any arriving gas far away. Stiff vibrations are the harmonic ones above 1300 cm⁻¹, of the atoms around the reacting bonds alone. Bader's charges are left out where their basins were doubtful, and on a slab with covalent bonds between like atoms, where their signs can mislead. Löwdin's are on another scale, and are too positive by the electrons that their orbitals miss, as their mean shows. Atoms' moments are Hirshfeld's. A slab's gap and edges are those of the whole thin slab at its k-points, surface states and underside included, so they aren't the material's own. Those points omit Γ, so they can overstate even the slab's gap, and serve only to compare states. The dipole is the whole cell's, and is positive where its positive end is on top.", "in_order": [{"state": "the surface before the step", "is": "a minimum", "lengths_Å": {"Si49–Ge52": 2.47}, "bonded_neighbours_Å": {"Si49": "Cl73 2.05, Si42 2.36, Ge41 2.39, Ge52 2.47", "Ge52": "Cl76 2.16, Ge44 2.44, Ge45 2.45, Si49 2.47"}, "loewdin_charges_e": {"Si49": 0.42, "Ge52": 0.29, "mean of all atoms": 0.04}, "gap_eV": {"r²SCAN+rVV10": 1.48, "HSE06-D3(BJ)": 1.89}, "band_edges_from_the_vacuum_eV": {"r²SCAN+rVV10": {"highest_filled": -6.31, "lowest_empty": -4.84}, "HSE06-D3(BJ)": {"highest_filled": -6.61, "lowest_empty": -4.72}}, "dipole_e_Å": -0.9}, {"state": "the arriving gas", "is": "an atom of H", "bonded_neighbours_Å": {"H81": "none"}, "loewdin_charges_e": {"H81": 0.0, "mean of all atoms": 0.0}, "moments_muB": {"molecule": 1.0, "H81": 1.0}}, {"state": "the path's start", "is": "no minimum, but the point from which DFT's free relaxation began, as the potential's search placed it", "energy_eV": -0.07, "lengths_Å": {"Si49–H81": 4.35, "Si49–Ge52": 2.47}}, {"state": "the path's end", "is": "a minimum", "energy_eV": -1.37, "lengths_Å": {"Si49–H81": 1.48, "Si49–Ge52": 3.32}, "stiff_vibrations_per_cm": [2196], "bonded_neighbours_Å": {"Si49": "H81 1.48, Cl73 2.07, Si42 2.35, Ge41 2.39", "Ge52": "Cl76 2.16, Ge44 2.42, Ge45 2.43", "H81": "Si49 1.48"}, "loewdin_charges_e": {"Si49": 0.5, "Ge52": 0.3, "H81": -0.04, "mean of all atoms": 0.04}, "moments_muB": {"cell": 1.0, "Ge52": 0.43}, "gap_eV": {"r²SCAN+rVV10": 0.84, "HSE06-D3(BJ)": 1.2}, "dipole_e_Å": -0.88}]}, "structures": {"about": "Positions in Å of the reacting groups and the atoms that hold them, with the vacuum along +z. The minima and saddles are r²SCAN+rVV10's. The slab is periodic in its plane, so two bonded atoms may be printed a cell apart.", "the path's start": "Ge41 4.22 4.10 13.93; Si42 6.97 6.84 13.85; Ge44 6.83 1.41 13.93; Ge45 9.65 4.23 13.86; Si49 6.03 5.09 15.13; Ge52 7.76 3.32 15.13; Cl73 5.55 5.63 17.04; Cl76 8.28 2.84 17.18; H81 5.54 2.82 18.80", "the path's end": "Ge41 4.24 4.10 13.95; Si42 6.97 6.84 13.84; Ge44 6.82 1.34 13.90; Ge45 9.72 4.24 13.84; Si49 5.66 5.51 15.26; Ge52 7.95 3.12 15.08; Cl73 4.41 6.81 16.27; Cl76 8.42 2.69 17.14; H81 6.39 4.82 16.35"}, "run_times": ["search for the step's paths with the learned potential PET-MAD and D3(BJ) (81 atoms): 1,169 s on 16 vCPUs (AMD EPYC).", "starts for a second search with the learned potential PET-MAD and D3(BJ) (81 atoms): 184 s on 8 vCPUs (AMD EPYC).", "searches for saddles and their ends with a learned potential, and not DFT (81 atoms): 24 s on one shared H100.", "single points on a second search's paths with the learned potential PET-MAD and D3(BJ) (81 atoms): 25 s on 4 vCPUs (AMD EPYC).", "r²SCAN+rVV10 relaxation, with the learned potential PET-MAD choosing the steps, 4 runs (80 to 81 atoms): 36 to 748 s each on 16 vCPUs (AMD EPYC, Intel Xeon).", "r²SCAN+rVV10 single point, with a search for lower electronic states, 6 runs (80 to 81 atoms): 76 to 238 s each on 16 vCPUs (AMD EPYC, Intel Xeon).", "r²SCAN+rVV10 relaxation of a molecule in the DFT code, with the learned potential PET-MAD choosing the steps (1 atoms): 36 s on 8 vCPUs (AMD EPYC).", "r²SCAN+rVV10 single point of a molecule in the DFT code, with a search for lower electronic states (1 atoms): 39 s on 8 vCPUs (AMD EPYC).", "r²SCAN+rVV10 search for saddles and their ends in the DFT code, with the learned potential PET-MAD choosing the steps (81 atoms): 5,434 s on 16 vCPUs (AMD EPYC).", "search for the lowest product with the learned potential PET-MAD and D3(BJ) (81 atoms): 85 s on 16 vCPUs (AMD EPYC).", "first guesses at the step's saddles with the learned potential PET-MAD and D3(BJ) (81 atoms): 165 s on 16 vCPUs (AMD EPYC).", "relaxations with a learned potential, and not DFT (81 atoms): 21 s on one shared H100.", "checks of the proposed structures with the learned potential PET-MAD and D3(BJ) (81 atoms): 14 s on 8 vCPUs (AMD EPYC).", "rev-vdW-DF2 single point, with a search for lower electronic states, 3 runs (80 to 81 atoms): 81 to 104 s each on 16 vCPUs (AMD EPYC, Intel Xeon).", "RPBE single point, with a search for lower electronic states, 3 runs (80 to 81 atoms): 56 to 232 s each on 16 vCPUs (AMD EPYC, Intel Xeon).", "HSE06-D3(BJ) single point, with a search for lower electronic states (81 atoms): 473 s on 16 vCPUs (AMD EPYC).", "rev-vdW-DF2 single point of a molecule in the DFT code, with a search for lower electronic states (1 atoms): 11 s on 8 vCPUs (AMD EPYC).", "RPBE single point of a molecule in the DFT code, with a search for lower electronic states (1 atoms): 8 s on 8 vCPUs (AMD EPYC).", "HSE06-D3(BJ) single point of a molecule in the DFT code, with a search for lower electronic states (1 atoms): 8 s on 8 vCPUs (AMD EPYC).", "HSE06-D3(BJ) single point, with a search for lower electronic states, 2 runs (80 to 81 atoms): 16 to 26 s each on one H200.", "r²SCAN+rVV10 force constants by finite differences in the DFT code, 2 runs (80 to 81 atoms): 334 to 937 s each on 16 vCPUs (AMD EPYC).", "r²SCAN+rVV10 force constants by finite differences in the DFT code (1 atoms): 29 s on 8 vCPUs (AMD EPYC).", "single points of a molecule or a capped cluster in HSE06-D3(BJ), ωB97M-V, r²SCAN+rVV10, in a triple-zeta basis, in the DFT code, 4 runs (1 to 24 atoms): 4 to 102 s each on 8 vCPUs (AMD EPYC)."]}